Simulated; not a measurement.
{"series": "A metal's adatom takes a ligand from the terrace and desorbs (the metal and its face: Mo on Mo(110); the element that it takes: O; the atoms of that element that it already has: 1; its other ligands, which are O atoms: 0)", "what_changes": "the atoms of that element on the cell's terrace", "about": "These values are gathered from the members' own records, and the series may have further members that aren't given here. A pair of members is compared in the methods that have both. The methods disagree on it if two put it in opposite orders, each by more than any stated margin, and it's otherwise too close to tell if one is within that margin. Signs are counted likewise. A percentage is null where the mean size is within the margin. Agreement between methods doesn't show that they're right.", "quantities": [{"quantity": "the barrier to the ligand's uptake, from the lowest earlier minimum, in eV", "methods_and_checks": ["Plane-wave PAW DFT on slabs in the DFT code, with no zero-point terms. A learned potential proposed the structures, r²SCAN+rVV10 converged them, and any other method is a single point on those. This sort of step hasn't been checked against measurements. In a related check of 14 measured bonds of H, O, Cl and I atoms to metals, r²SCAN+rVV10 overbound by a mean 12% (28% in the four with a halogen), where RPBE erred by 5%. RPBE has no dispersion term, so can put a state that dispersion binds, as it does a large adsorbed molecule, far too high. The methods' agreement is therefore also counted without it. Each member's path starts from just one arrangement. So a difference of several tenths of an eV, or as much as a barrier itself, may only reflect the side from which the ligand comes, or a missed path."], "members": [{"member": "1", "note": "Another ligand's bond also changes on the way, so the path isn't that of this uptake alone. It counts from a form of the surface 0.16 eV below the prepared one. One of its adsorbed product's ligands still sits in a hollow of the terrace."}, {"member": "4", "note": "Its own record lists a doubt. It counts from a form of the surface 0.23 eV below the prepared one. One of its adsorbed product's ligands still sits in a hollow of the terrace. The barrier's saddle is that of the approach across the terrace, with the new bond's atoms still 4.1 Å apart. The new bond forms over another saddle than the barrier's, which r²SCAN+rVV10 puts at +0.55 eV from the surface before the step.", "r²SCAN+rVV10": 0.89, "rev-vdW-DF2": 0.78, "RPBE": 0.73}, {"member": "9", "note": "Its own record lists a doubt. It counts from a form of the surface 0.45 eV below the prepared one. One of its adsorbed product's ligands still sits in a hollow of the terrace.", "r²SCAN+rVV10": 0.56, "rev-vdW-DF2": 0.5, "RPBE": 0.42}], "agreement": {"margin": 0.03, "all methods but RPBE": {"on_each_member's_sign": {"agree": 2, "disagree": 0}, "on_each_pair's_order": {"agree": 1, "disagree": 0}}, "all methods": {"on_each_member's_sign": {"agree": 2, "disagree": 0}, "on_each_pair's_order": {"agree": 1, "disagree": 0}}, "rev-vdW-DF2 against r²SCAN+rVV10": {"on_each_member's_sign": {"agree": 2, "disagree": 0}, "on_each_pair's_order": {"agree": 1, "disagree": 0}, "mean_difference": -0.085, "mean_absolute_difference_as_percent_of_the_mean_size": 11.7, "mean_absolute_difference_in_changes_between_members_as_percent_of_their_mean_size": 15.2}, "RPBE against r²SCAN+rVV10": {"on_each_member's_sign": {"agree": 2, "disagree": 0}, "on_each_pair's_order": {"agree": 1, "disagree": 0}, "mean_difference": -0.15, "mean_absolute_difference_as_percent_of_the_mean_size": 20.7, "mean_absolute_difference_in_changes_between_members_as_percent_of_their_mean_size": 6.1}}}, {"quantity": "the reaction energy of the ligand's uptake, to the lowest adsorbed product found, in eV", "methods_and_checks": ["Plane-wave PAW DFT on slabs in the DFT code, with no zero-point terms. A learned potential proposed the structures, r²SCAN+rVV10 converged them, and any other method is a single point on those. This sort of step hasn't been checked against measurements. In a related check of 14 measured bonds of H, O, Cl and I atoms to metals, r²SCAN+rVV10 overbound by a mean 12% (28% in the four with a halogen), where RPBE erred by 5%. RPBE has no dispersion term, so can put a state that dispersion binds, as it does a large adsorbed molecule, far too high. The methods' agreement is therefore also counted without it."], "members": [{"member": "1", "note": "Its own record lists a doubt. It counts from a form of the surface 0.16 eV below the prepared one. One of its adsorbed product's ligands still sits in a hollow of the terrace.", "r²SCAN+rVV10": 0.16, "rev-vdW-DF2": 0.1, "RPBE": 0.19}, {"member": "4", "note": "Its own record lists a doubt. It counts from a form of the surface 0.23 eV below the prepared one. One of its adsorbed product's ligands still sits in a hollow of the terrace.", "r²SCAN+rVV10": 0.08, "rev-vdW-DF2": 0.0, "RPBE": 0.07}, {"member": "9", "note": "Its own record lists a doubt. It counts from a form of the surface 0.45 eV below the prepared one. One of its adsorbed product's ligands still sits in a hollow of the terrace.", "r²SCAN+rVV10": -0.1, "rev-vdW-DF2": -0.16, "RPBE": -0.13}], "agreement": {"margin": 0.03, "all methods but RPBE": {"on_each_member's_sign": {"agree": 2, "disagree": 0, "too_close_to_tell": 1}, "on_each_pair's_order": {"agree": 3, "disagree": 0}}, "all methods": {"on_each_member's_sign": {"agree": 2, "disagree": 0, "too_close_to_tell": 1}, "on_each_pair's_order": {"agree": 3, "disagree": 0}}, "rev-vdW-DF2 against r²SCAN+rVV10": {"on_each_member's_sign": {"agree": 2, "disagree": 0, "too_close_to_tell": 1}, "on_each_pair's_order": {"agree": 3, "disagree": 0}, "mean_difference": -0.0667, "mean_absolute_difference_as_percent_of_the_mean_size": 58.8, "mean_absolute_difference_in_changes_between_members_as_percent_of_their_mean_size": 7.7}, "RPBE against r²SCAN+rVV10": {"on_each_member's_sign": {"agree": 3, "disagree": 0}, "on_each_pair's_order": {"agree": 3, "disagree": 0}, "mean_difference": -0.00333, "mean_absolute_difference_as_percent_of_the_mean_size": 20.6, "mean_absolute_difference_in_changes_between_members_as_percent_of_their_mean_size": 23.1}}}, {"quantity": "the desorption energy of the lowest adsorbed product found, in eV", "methods_and_checks": ["Plane-wave PAW DFT on slabs in the DFT code, with no zero-point terms. A learned potential proposed the structures, r²SCAN+rVV10 converged them, and any other method is a single point on those. This sort of step hasn't been checked against measurements. In a related check of 14 measured bonds of H, O, Cl and I atoms to metals, r²SCAN+rVV10 overbound by a mean 12% (28% in the four with a halogen), where RPBE erred by 5%. RPBE has no dispersion term, so can put a state that dispersion binds, as it does a large adsorbed molecule, far too high. The methods' agreement is therefore also counted without it."], "members": [{"member": "1", "note": "Its own record lists a doubt. One of its adsorbed product's ligands still sits in a hollow of the terrace.", "r²SCAN+rVV10": 6.63, "rev-vdW-DF2": 6.35, "RPBE": 4.78}, {"member": "4", "note": "Its own record lists a doubt. One of its adsorbed product's ligands still sits in a hollow of the terrace.", "r²SCAN+rVV10": 6.6, "rev-vdW-DF2": 6.29, "RPBE": 4.7}, {"member": "9", "note": "Its own record lists a doubt. One of its adsorbed product's ligands still sits in a hollow of the terrace.", "r²SCAN+rVV10": 5.15, "rev-vdW-DF2": 4.97, "RPBE": 3.33}], "agreement": {"margin": 0.03, "all methods but RPBE": {"on_each_member's_sign": {"agree": 3, "disagree": 0}, "on_each_pair's_order": {"agree": 2, "disagree": 0, "too_close_to_tell": 1}}, "all methods": {"on_each_member's_sign": {"agree": 3, "disagree": 0}, "on_each_pair's_order": {"agree": 2, "disagree": 0, "too_close_to_tell": 1}}, "rev-vdW-DF2 against r²SCAN+rVV10": {"on_each_member's_sign": {"agree": 3, "disagree": 0}, "on_each_pair's_order": {"agree": 2, "disagree": 0, "too_close_to_tell": 1}, "mean_difference": -0.257, "mean_absolute_difference_as_percent_of_the_mean_size": 4.2, "mean_absolute_difference_in_changes_between_members_as_percent_of_their_mean_size": 8.8}, "RPBE against r²SCAN+rVV10": {"on_each_member's_sign": {"agree": 3, "disagree": 0}, "on_each_pair's_order": {"agree": 2, "disagree": 0, "too_close_to_tell": 1}, "mean_difference": -1.86, "mean_absolute_difference_as_percent_of_the_mean_size": 30.3, "mean_absolute_difference_in_changes_between_members_as_percent_of_their_mean_size": 5.4}}}, {"quantity": "the reaction energy, to the product in the gas, in eV", "methods_and_checks": ["Plane-wave PAW DFT on slabs in the DFT code, with no zero-point terms. A learned potential proposed the structures, r²SCAN+rVV10 converged them, and any other method is a single point on those. This sort of step hasn't been checked against measurements. In a related check of 14 measured bonds of H, O, Cl and I atoms to metals, r²SCAN+rVV10 overbound by a mean 12% (28% in the four with a halogen), where RPBE erred by 5%. RPBE has no dispersion term, so can put a state that dispersion binds, as it does a large adsorbed molecule, far too high. The methods' agreement is therefore also counted without it."], "members": [{"member": "1", "note": "Its own record lists a doubt. It counts from a form of the surface 0.16 eV below the prepared one. One of its adsorbed product's ligands still sits in a hollow of the terrace.", "r²SCAN+rVV10": 6.79, "rev-vdW-DF2": 6.45, "RPBE": 4.97}, {"member": "4", "note": "Its own record lists a doubt. It counts from a form of the surface 0.23 eV below the prepared one. One of its adsorbed product's ligands still sits in a hollow of the terrace.", "r²SCAN+rVV10": 6.68, "rev-vdW-DF2": 6.29, "RPBE": 4.77}, {"member": "9", "note": "Its own record lists a doubt. It counts from a form of the surface 0.45 eV below the prepared one. One of its adsorbed product's ligands still sits in a hollow of the terrace.", "r²SCAN+rVV10": 5.05, "rev-vdW-DF2": 4.8, "RPBE": 3.2}], "agreement": {"margin": 0.03, "all methods but RPBE": {"on_each_member's_sign": {"agree": 3, "disagree": 0}, "on_each_pair's_order": {"agree": 3, "disagree": 0}}, "all methods": {"on_each_member's_sign": {"agree": 3, "disagree": 0}, "on_each_pair's_order": {"agree": 3, "disagree": 0}}, "rev-vdW-DF2 against r²SCAN+rVV10": {"on_each_member's_sign": {"agree": 3, "disagree": 0}, "on_each_pair's_order": {"agree": 3, "disagree": 0}, "mean_difference": -0.327, "mean_absolute_difference_as_percent_of_the_mean_size": 5.3, "mean_absolute_difference_in_changes_between_members_as_percent_of_their_mean_size": 8.0}, "RPBE against r²SCAN+rVV10": {"on_each_member's_sign": {"agree": 3, "disagree": 0}, "on_each_pair's_order": {"agree": 3, "disagree": 0}, "mean_difference": -1.86, "mean_absolute_difference_as_percent_of_the_mean_size": 30.1, "mean_absolute_difference_in_changes_between_members_as_percent_of_their_mean_size": 5.2}}}]}